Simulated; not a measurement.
{"formula": "BiZrTaO6", "space_group": "P-31c", "property": "phonon spectrum", "method": {"name": "harmonic phonons by finite displacements in r²SCAN", "program": "The DFT code for the forces and phonopy 4.13 for the interpolation, with our own scripts for the force constants and sums", "known_error": "In our tests of r²SCAN on insulators without moments, the highest optical frequency at Γ, without any longitudinal shift, was typically 1.3% from the measured one (91 crystals) and the entropy at 298 K 1.2% (62), with nine in ten within about 6 and 4%, but one soft polar mode was 30% too low."}, "notes": ["The force constants are from frozen waves at 4 distinct wavevectors, on a superlattice that is at least 10 Å across.", "The LO–TO splitting is from Born charges and ε∞ found by perturbation theory with r²SCAN.", "The sums over the modes are given whether or not the crystal survives to each temperature, and leave out anharmonicity and thermal expansion.", "An instability between the calculated wavevectors could be missed, as could a weak one to a uniform strain.", "The Debye temperature is that of a Debye spectrum with the same mean frequency, and can lie far from the usual one, which rests on the sound waves.", "The dispersion's lines are in the reciprocal axes of the conventional cell, and run from Γ up to the wave that doubles the primitive cell. A point with * is interpolated, which is least sure for the lowest branches, and can make a real mode imaginary. At ζ = 0 the longitudinal modes have their shift for that direction.", "The vibrations are calculated without spin–orbit coupling, which can shift them with such heavy atoms.", "The remaining notes are on the crystal's structure and ground state.", "With spin–orbit coupling a gap in r²SCAN is usually too narrow, so it needn't be nearer the real one than the gap without."], "values": {"has_imaginary_modes": false, "highest_frequency_cm-1": 740, "optical_frequencies_at_gamma_cm-1": [57, 57, 58, 64, 73, 73, 88, 91, 91, 118, 139, 160, 171, 171, 217, 217, 242, 242, 273, 274, 274, 284, 284, 293, 293, 295, 346, 350, 350, 381, 423, 423, 433, 433, 433, 446, 466, 466, 484, 484, 517, 517, 524, 524, 584, 584, 637, 640, 664, 726, 729], "frequencies_at_zone_boundary_cm-1": {"M": [16, 25, 42, 50, 53, 72, 76, 84, 94, 101, 110, 121, 152, 153, 157, 192, 193, 199, 215, 217, 222, 261, 262, 270, 271, 281, 282, 302, 346, 350, 367, 379, 381, 405, 422, 435, 462, 468, 469, 475, 482, 490, 499, 507, 520, 520, 534, 565, 646, 651, 655, 660, 732, 736], "A": [42, 42, 42, 42, 65, 65, 79, 79, 86, 86, 86, 86, 149, 149, 193, 193, 193, 193, 229, 229, 261, 261, 261, 261, 288, 288, 288, 288, 330, 330, 387, 387, 387, 387, 439, 439, 443, 443, 443, 443, 496, 496, 496, 496, 565, 565, 565, 565, 638, 638, 660, 660, 728, 728], "L": [45, 45, 55, 55, 66, 66, 73, 73, 102, 102, 114, 114, 159, 159, 162, 162, 206, 206, 215, 215, 252, 252, 259, 259, 278, 278, 293, 293, 352, 352, 394, 394, 408, 408, 416, 416, 435, 435, 475, 475, 475, 475, 502, 502, 520, 520, 560, 560, 648, 648, 656, 656, 734, 734]}, "dispersion_cm-1": {"(ζ, 0, 0)": {"ζ = 0": [0, 0, 0, 57, 58, 62, 64, 73, 88, 91, 91, 118, 123, 139, 160, 171, 171, 217, 217, 242, 273, 274, 274, 281, 284, 293, 293, 295, 321, 346, 350, 381, 415, 423, 423, 433, 433, 446, 466, 466, 482, 484, 517, 517, 524, 524, 584, 584, 637, 640, 664, 685, 726, 729], "ζ = 1/4*": [27, 36, 49, 71, 72, 74, 82, 86, 90, 98, 104, 109, 119, 134, 150, 179, 181, 218, 220, 246, 255, 259, 268, 279, 281, 289, 294, 306, 325, 338, 353, 398, 406, 413, 417, 429, 436, 456, 464, 467, 479, 482, 499, 502, 517, 530, 561, 582, 642, 648, 664, 675, 729, 736], "ζ = 1/2": [16, 25, 42, 50, 53, 72, 76, 84, 94, 101, 110, 121, 152, 153, 157, 192, 193, 199, 215, 217, 222, 261, 262, 270, 271, 281, 282, 302, 346, 350, 367, 379, 381, 405, 422, 435, 462, 468, 469, 475, 482, 490, 499, 507, 520, 520, 534, 565, 646, 651, 655, 660, 732, 736]}, "(ζ, ζ, 0)": {"ζ = 0": [0, 0, 0, 57, 58, 62, 64, 73, 88, 91, 91, 118, 123, 139, 160, 171, 171, 217, 217, 242, 273, 274, 274, 281, 284, 293, 293, 295, 321, 346, 350, 381, 415, 423, 423, 433, 433, 446, 466, 466, 482, 484, 517, 517, 524, 524, 584, 584, 637, 640, 664, 685, 726, 729], "ζ = 1/3*": [48, 48, 58, 58, 62, 68, 81, 90, 95, 95, 122, 122, 158, 158, 158, 184, 214, 214, 225, 225, 246, 246, 256, 271, 271, 287, 287, 296, 345, 351, 387, 389, 389, 396, 406, 422, 422, 461, 469, 469, 488, 494, 494, 496, 513, 513, 557, 557, 632, 658, 658, 658, 738, 738], "ζ = 1/2": [16, 25, 42, 50, 53, 72, 76, 84, 94, 101, 110, 121, 152, 153, 157, 192, 193, 199, 215, 217, 222, 261, 262, 270, 271, 281, 282, 302, 346, 350, 367, 379, 381, 405, 422, 435, 462, 468, 469, 475, 482, 490, 499, 507, 520, 520, 534, 565, 646, 651, 655, 660, 732, 736]}, "(0, 0, ζ)": {"ζ = 0": [0, 0, 0, 57, 57, 64, 73, 73, 76, 91, 91, 118, 139, 140, 171, 171, 212, 217, 217, 242, 242, 273, 274, 274, 284, 284, 293, 293, 295, 346, 350, 350, 423, 423, 433, 433, 433, 445, 466, 466, 484, 484, 517, 517, 524, 524, 584, 584, 637, 640, 656, 664, 726, 729], "ζ = 1/4*": [24, 24, 37, 55, 55, 65, 76, 77, 77, 90, 90, 103, 144, 146, 178, 178, 209, 209, 216, 249, 249, 253, 270, 270, 286, 286, 291, 291, 312, 342, 361, 361, 414, 414, 435, 436, 436, 443, 455, 455, 489, 489, 505, 505, 544, 544, 579, 579, 637, 639, 657, 663, 727, 729], "ζ = 1/2": [42, 42, 42, 42, 65, 65, 79, 79, 86, 86, 86, 86, 149, 149, 193, 193, 193, 193, 229, 229, 261, 261, 261, 261, 288, 288, 288, 288, 330, 330, 387, 387, 387, 387, 439, 439, 443, 443, 443, 443, 496, 496, 496, 496, 565, 565, 565, 565, 638, 638, 660, 660, 728, 728]}}, "density_of_states": {"bin_width_cm-1": 40, "percent_of_modes": [2, 11, 9, 5, 4, 6, 9, 6, 4, 5, 6, 8, 8, 3, 2, 0, 7, 0, 4]}, "mean_frequency_cm-1": 328, "mean_frequency_by_element_cm-1": {"Bi": 79, "Zr": 219, "Ta": 167, "O": 415}, "debye_temperature_of_the_mean_frequency_K": 630, "widest_gap_cm-1": 41, "branch_groups": [{"branches": 48, "range_cm-1": [0, 585], "kinetic_energy_percent": {"O": 63, "Bi": 12, "Ta": 12, "Zr": 12}}, {"branches": 4, "range_cm-1": [619, 685], "kinetic_energy_percent": {"O": 95}}, {"branches": 2, "range_cm-1": [726, 740], "kinetic_energy_percent": {"O": 99}}], "zero_point_energy_meV_per_atom": 61.0, "vibrational_free_energy_meV_per_atom": {"50 K": 61, "100 K": 58, "200 K": 46, "298 K": 26, "600 K": -72, "1000 K": -258}, "vibrational_entropy_J_per_K_mol_atoms": {"50 K": 2.8, "100 K": 7.3, "200 K": 15.9, "298 K": 23.0, "600 K": 38.2, "1000 K": 50.4}, "isochoric_heat_capacity_J_per_K_mol_atoms": {"50 K": 4.5, "100 K": 9.0, "200 K": 15.9, "298 K": 19.6, "600 K": 23.3, "1000 K": 24.3}, "isochoric_specific_heat_at_298_K_J_per_g_K": 0.306, "mean_on_site_force_constant_N_per_m": {"Bi": 128, "Zr": 348, "Ta": 462, "O": 189}, "rms_displacement_along_one_axis_at_298_K_Å": {"Bi": 0.105, "Zr": 0.078, "Ta": 0.072, "O": 0.09}, "rms_displacement_along_one_axis_at_0_K_Å": {"Bi": 0.036, "Zr": 0.036, "Ta": 0.03, "O": 0.058}, "rms_displacement_by_axis_at_298_K_Å": {"Bi": {"c": 0.096, "perpendicular to c": 0.109}, "Zr": {"c": 0.098, "perpendicular to c": 0.066}, "Ta": {"c": 0.084, "perpendicular to c": 0.064}, "O": {"c": 0.093, "perpendicular to c": 0.089}}}, "structure": {"cell": {"a": 5.421, "c": 9.769}, "sites": [["Bi", "2b", 0, 0, 0], ["Zr", "2c", "1/3", "2/3", 0.25], ["Ta", "2d", "2/3", "1/3", 0.25], ["O", "12i", 0.0146, 0.3706, 0.639]], "relaxed_in": "r²SCAN", "starting_structure": "a calculated one from the Alexandria database"}, "ground_state": {"method": "r²SCAN", "program": "dft", "energy_above_hull_meV_per_atom": 77, "magnetic_order": "none"}, "notes_on_the_results": {"notes": ["The optical frequencies at Γ are without the shift of the longitudinal modes, which takes none above the highest.", "The zone's boundary is listed only where a wave doubles the cell. The softest mode there has 71% of its kinetic energy on Bi and 17% on Ta, and moves the atoms mostly perpendicular to c. Bi moves furthest.", "The remaining notes are on the crystal's structure and ground state.", "Without spin–orbit coupling, a wide gap in r²SCAN of an oxide of Bi is typically within about 10% of the measured edge of absorption."]}, "run_times": {"this_property": ["r²SCAN single point (18 atoms, 96 k-points): 15 s on 4 vCPUs (AMD EPYC).", "r²SCAN single point, 47 runs: from 12 s (18 atoms, 96 k-points) to 33 s (36 atoms, 48 k-points) on 16 vCPUs (AMD EPYC), summing to 18 min.", "r²SCAN DFPT permittivity and Born charges with their ground state (18 atoms, 48 k-points, further k-points of its own for the field's response): 20 s on 16 vCPUs (AMD EPYC).", "phonopy, phonon spectrum and thermal properties from given force constants (18 atoms): 11 s on 4 vCPUs (Intel Xeon).", "phonopy, phonon density of states from given force constants (18 atoms): 5 s on 4 vCPUs (Intel Xeon).", "phonopy, phonon dispersion from given force constants (18 atoms): 1 s on 4 vCPUs (Intel Xeon).", "Together these used 5.0 vCPU-hours."]}}